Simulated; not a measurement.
{"formula": "W5RuIr4", "space_group": "P4/mmm", "property": "Mössbauer parameters", "of": {"nucleus": "99Ru"}, "method": {"name": "r²SCAN", "program": "dft", "known_error": "In our tests its isomer shifts missed 11 measured ones by 0.06 mm/s on average, of a range of 1.9."}, "notes": ["The parameters are for atoms at rest. Velocities are for the γ ray of 89.4 keV. The coupling is eQVzz, for the excited level's tabulated quadrupole moment Q of +231 mb (Stone, IAEA, INDC(NDS)-0833, 2021).", "The isomer shift is against Ru metal, from the density at the nucleus by a straight line that is fitted to the measured shifts of 11 sites. Four of those are complex ions, which we calculated in salts of our own choice. We haven't compared this nucleus's calculated couplings with measured ones.", "Spin–orbit coupling is left out, which can move the gradients at and beside W and Ir. In our tests it moved some heavy elements' by next to nothing, and Bi's in Bi₂Se₃ by over half."], "structure": {"cell": {"a": 2.762, "c": 19.467}, "sites": [["W", "1a", 0, 0, 0], ["W", "2g", 0, 0, 0.2007], ["W", "2g", 0, 0, 0.4017], ["Ru", "1d", 0.5, 0.5, 0.5], ["Ir", "2h", 0.5, 0.5, 0.1003], ["Ir", "2h", 0.5, 0.5, 0.3001]], "relaxed_in": "r²SCAN", "starting_structure": "a calculated one from the Alexandria database"}, "values": {"sites": {"Ru": {"isomer_shift_mm_per_s": 0.05, "quadrupole_coupling_mm_per_s": -0.02, "Vzz_1e21_V_per_m2": -0.2, "asymmetry": 0, "Vzz_axis": "along c"}}}, "ground_state": {"method": "r²SCAN", "program": "dft", "energy_above_hull_meV_per_atom": 44, "magnetic_order": "none"}, "notes_on_the_results": {"notes": ["By Löwdin's projections, Ru's d orbitals hold 7.25 electrons, and dxy + dx²−y² − (dxz + dyz)/2 − dz² is +0.02, with z along the axis of Vzz. These counts move charge from anions to cations, so they compare only between sites with like neighbours, and to about 0.03 electron. A positive imbalance makes Vzz more positive, but uneven p orbitals, which aren't counted, often outweigh it."]}, "run_times": {"this_property": ["r²SCAN single point with electric field gradients (10 atoms, 2,646 k-points): 13 s on 16 vCPUs (AMD EPYC).", "r²SCAN single point with electric field gradients (10 atoms, 1,296 k-points): 50 s on 4 vCPUs (Intel Xeon).", "r²SCAN single point (10 atoms, 676 k-points): 79 s on 4 vCPUs (Intel Xeon).", "Together these used 12 vCPU-minutes."]}}